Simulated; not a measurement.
{"formula": "MnNi4Al3", "space_group": "R-3m", "property": "magnetic ground state among collinear orders", "method": {"name": "r²SCAN", "program": "dft", "known_error": "On metals of V to Ni other than oxides and halides in our tests, it told rightly whether a magnet has a net moment or is an antiferromagnet in 82 of 96, made strong magnets' net moments 14% too large on average, and gave moments to 13 of 22 that have no magnetic order. Its competing phases and elements may have used any of our builds. Put on one zero, their energies agreed within 0.13 meV per atom in nine of ten, but about one magnetic run in fifty ended in another state."}, "notes": ["The moments are spins alone, and a site's is that within a sphere whose radius is about 0.4 of its atom's shortest bond.", "A label such as Ni1 counts that element's sites, in the structure's order.", "Plain r²SCAN's moments in the antiferromagnetic metals that we tested were about right where the measured ones are large, but 1 to 2 μB too high where those are about 2 μB or less. Plain r²SCAN also gives moments, small or large, to many metals that have no magnetic order."], "caution": "Some of these results are doubtful; see the notes after them.", "values": {"magnetic_order": "antiferromagnetic", "kind_of_order_is_decided_in_this_method": false, "net_moment_μB_per_formula_unit": 0.0, "site_moments_μB": {"Mn": [3.63, -3.63], "Ni1": [0.17, -0.17], "Ni2": [0.47, -0.47]}, "list_of_orders": [{"order": "spins opposed in none of the Mn–Mn pairs at 4.06 Å, none at 7.02 Å and half at 7.06 Å", "energy_meV_per_magnetic_atom": -2.7}, {"order": "the ground state's order (spins opposed in none of the Mn–Mn pairs at 4.06 Å, none at 7.02 Å and all at 7.06 Å)", "energy_meV_per_magnetic_atom": -0.3}, {"order": "parallel spins", "energy_meV_per_magnetic_atom": 0}, {"order": "spins opposed in 1/3 of the Mn–Mn pairs at 4.06 Å, 2/3 at 7.02 Å and 1/6 at 7.06 Å", "energy_meV_per_magnetic_atom": 53}]}, "structure": {"cell": {"a": 4.056, "c": 19.971}, "sites": [["Mn", "3a", 0, 0, 0], ["Ni", "6c", 0, 0, 0.1266], ["Ni", "6c", 0, 0, 0.3759], ["Al", "3b", 0, 0, 0.5], ["Al", "6c", 0, 0, 0.251]], "relaxed_in": "r²SCAN", "starting_structure": "a calculated one from the Alexandria database"}, "ground_state": {"method": "r²SCAN", "program": "dft", "energy_above_hull_meV_per_atom": 10}, "notes_on_the_results": {"notes": ["By their coarse meshes of k-points, the list's energies can be several meV off.", "The magnetic order is undecided, since the lowest states are too close to rank with confidence. One of them has a net moment of 4.6 μB per formula unit, and the values are for another. Spins are parallel out to 7.02 Å, and opposed in all of the Mn–Mn pairs at 7.06 Å and in none at 8.11 Å. The spins form alternating (001) layers, 6.7 Å apart.", "This is the lowest state found from nine collinear starts. The list's distances and energies, per Mn, are from rougher runs with fewer k-points, on the structure relaxed from parallel spins. With the full k-points, and relaxed only where that promised a gain, this state lies 3.8 meV per Mn below parallel spins. Relaxing this order promised next to no gain, so its structure is the one to which the parallel start relaxed. The order that is lowest in the list ends 0.4 meV per Mn above this one. The list leaves out further states, from +85 up."]}}